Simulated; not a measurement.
{"formula": "CuPaBO5", "space_group": "C2/c", "property": "magnetic ground state among collinear orders", "method": {"name": "r²SCAN", "program": "dft", "known_error": "On insulators without a U in our tests, it told rightly whether a magnet has a net moment or is an antiferromagnet in 124 of 135, missed measured ordered moments by 0.4 μB on average, and gave an order to 9 of 22 that really have none. Its competing phases and elements may have used any of our builds. Put on one zero, their energies agreed within 0.13 meV per atom in nine of ten, but about one magnetic run in fifty ended in another state."}, "notes": ["The moments are spins alone, and a site's is that within a sphere whose radius is about 0.4 of its atom's shortest bond.", "A label such as O1 counts that element's sites, in the structure's order.", "The values with spin–orbit coupling rest on a further run, with no atom moved and the spins started along c. All the others leave it out.", "Few compounds of Pa have been made, so a missing competing phase is likelier than usual.", "r²SCAN binds monovalent Cu in oxides too weakly against divalent Cu and the metal, by about 0.1 eV for each Cu atom in our test against measurement. So it makes Cu₂O unstable against CuO and Cu, though the real one is stable."], "caution": "Some of these results are doubtful; see the notes after them.", "structure": {"cell": {"a": 6.5, "b": 8.408, "c": 6.423, "beta": 97.49}, "sites": [["Cu", "4a", 0, 0, 0], ["Pa", "4e", 0, 0.3721, 0.25], ["B", "4e", 0, 0.7327, 0.25], ["O", "4e", 0, 0.1269, 0.25], ["O", "8f", 0.0824, 0.3768, 0.9206], ["O", "8f", 0.1573, 0.1622, 0.6749]], "relaxed_in": "r²SCAN", "starting_structure": "a calculated one from the Alexandria database"}, "values": {"magnetic_order": "antiferromagnetic", "kind_of_order_is_decided_in_this_method": true, "net_moment_μB_per_formula_unit": 0.0, "site_moments_μB": {"Cu": [0.66, -0.66], "O1": [0.13, -0.13], "O3": [0.06, -0.06]}, "with_spin_orbit": {"sizes_of_spin_moments_μB": {"Cu": 0.66}}, "without_it_on_the_same_k_points": {"sizes_of_spin_moments_μB": {"Cu": 0.66}}, "list_of_orders": [{"order": "the ground state's order (spins opposed in none of the Cu–Cu pairs at 3.21 Å, all at 5.31 Å and all at 5.99 Å)", "energy_meV_per_magnetic_atom": -0.6}, {"order": "parallel spins", "energy_meV_per_magnetic_atom": 0}, {"order": "spins opposed in half of the Cu–Cu pairs at 3.21 Å, all at 5.31 Å and half at 5.99 Å", "energy_meV_per_magnetic_atom": 2.0}, {"order": "spins opposed in half of the Cu–Cu pairs at 3.21 Å, half at 5.31 Å and none at 5.99 Å", "energy_meV_per_magnetic_atom": 2.2}, {"order": "spins opposed in all of the Cu–Cu pairs at 3.21 Å, all at 5.31 Å and none at 5.99 Å", "energy_meV_per_magnetic_atom": 4.5}]}, "ground_state": {"method": "r²SCAN", "program": "dft", "energy_above_hull_meV_per_atom": 60}, "notes_on_the_results": {"notes": ["By their coarse meshes of k-points, the list's energies can be several meV off.", "Spins are parallel out to 3.21 Å, and opposed in all of the Cu–Cu pairs at 5.31 Å and in all at 5.99 Å. The spins form alternating (010) layers, 4.2 Å apart.", "This is the lowest state found from nine collinear starts. The list's distances and energies, per Cu, are from rougher runs with fewer k-points, on the structure relaxed from parallel spins. With the full k-points, and relaxed only where that promised a gain, this state lies 0.6 meV per Cu below parallel spins. Relaxing this order promised next to no gain, so its structure is the one to which the parallel start relaxed. The list leaves out further states, from +2.3 up.", "Without a U, the gap in r²SCAN of a compound with moments on an open d shell can be several times too narrow."]}}